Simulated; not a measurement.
{"step": "SiClCH3* → SiCH3* + Cl*", "face": "NiSi₂(111)", "about": "Part of a network of reactions for the thermal atomic layer deposition of NiSi2 on itself. The slab was cut from the crystal at rev-vdW-DF2's lattice (a = 5.437 Å), and is 10.9 Å thick, with its lowest 50% of atoms held and Si outermost. In rev-vdW-DF2 it had the lowest surface energy of 18 endings of 9 low-index faces that aren't polar, each in its smallest cell, at chemical potentials midway between those of the film's equilibria with its two neighbouring solids. In rev-vdW-DF2's tests of this slab with Cl, CO and an adatom, a finer k-mesh than the energies' moved an energy of adsorption by up to 0.02 eV (2.5%), a wider cell (where the site was the same) by 0.009 eV (1.1%), and more held layers by 0.01 eV (1.2%), where the percentages are of those energies' mean size.", "method": "Plane-wave PAW DFT in our DFT code. rev-vdW-DF2 made the structures and vibrations, from starts that learned potentials proposed, and r²SCAN+rVV10, optB88-vdW and RPBE are single points on those structures. optB88-vdW is close kin to rev-vdW-DF2, so their agreement shows little, and RPBE has no dispersion, so it binds large fragments too weakly. A star marks what is adsorbed. Each fragment is alone in its cell on a clean face, where a film that grows is crowded and rough. Energies are electronic, with no zero-point energy unless they say so. The slab is Ni36Si72, with its lowest 54 atoms held, in a cell of 1.15 nm² by 27.5 Å, with a dipole correction. Its k-mesh is 2×2 shifted for structures and 3×3 shifted for energies, which are extrapolated from a Gaussian smearing of 0.2 eV. Each energy had a search for lower electronic states. rev-vdW-DF2's also tested for a magnet, and the other methods have spin only where it found one. Wavenumbers are with the slab held still, so by the reduced mass the stretch of a bond to one of its atoms is too low, by up to about half where that atom is much the lighter. Reactants and products are each at their lowest found, and apart, from runs that aren't among those timed here. Atoms count as bonded within 1.22 times the sum of their covalent radii plus 0.1 Å, and hollows of different stacking aren't told apart.", "search": "The learned potential PET-MAD began 18 scans and 40 guesses with the bonds half made, and refined the lowest, which it also tried at 24 other places. Another learned potential climbed from 32 copies of the lowest tops. DFT tried 3 of the lowest paths, and a lower one may exist. Moves between sites and conformers are taken to be faster than the step. One calculator jumped between all these structures, which is the likely cause of any warning on its trajectory's energy.", "known_errors": ["Against 15 barriers of small molecules on Ru, Rh, Ir and NiAl, derived from measurements (three are those of functionals that match molecular beams, one of them RPBE), the mean absolute error was 0.41 eV (46% of the mean size) in rev-vdW-DF2, 0.50 (55%) in r²SCAN+rVV10, 0.35 (39%) in optB88-vdW and 0.16 (18%) in RPBE. On average rev-vdW-DF2 put the 7 from the gas 0.56 eV (77%) too low, the 5 splittings on the surface 0.29 eV (31%) too low and the 3 recombinations 0.28 eV (22%) too high. In rev-vdW-DF2, 29 differences between them of over 0.2 eV (0.87 on average) were 58% off, and 86% had the right sign. So rev-vdW-DF2 missed our pass mark (0.2 eV and 25%, with differences under 50% off and 85% right in sign). RPBE met it. Trends between faces are barely tested. No measured case had a halogen, a precursor or a large ligand, or was on Mo or a silicide.", "A random 162 steps were searched again on PET-MAD alone, about three times as hard and from another seed. In rev-vdW-DF2 its top was over 0.1 eV lower (about 14% of a typical barrier) in 24, and that much higher in 11. Only 10 of the lower ones were converged saddles that lead to the products, and those were at most 0.5 eV lower.", "As a test of the program alone, VASP made r²SCAN+rVV10 single points on the same structures for 1099 steps of smaller fragments without spin. Its barriers differed from our DFT code's by a mean 0.004 eV (0.6% of their mean size), and by at most 0.03."], "outcome": "The top is a saddle that was converged on DFT's forces, with a negative curvature along its mode. DFT relaxations from its two sides gave the structures before and after it. Those could stop at 0.05 eV/Å, so either may be a shelf and no true minimum.", "top_above_the_reactants_eV": {"rev-vdW-DF2": 0.2, "r²SCAN+rVV10": 0.21, "optB88-vdW": 0.23, "RPBE": 0.24, "range": "0.04 eV, 18% of their mean size (0.03 eV without RPBE)"}, "reaction_energy_eV": {"rev-vdW-DF2": -0.25, "r²SCAN+rVV10": -0.33, "optB88-vdW": -0.23, "RPBE": -0.31, "range": "0.10 eV, 36% of their mean size (0.10 eV without RPBE)", "signs": "agree"}, "rates": {"about": "By transition-state theory, at kT/h over the highest in free energy of the top and the two sides, with no tunnelling, diffusion or count of equivalent paths. Where two fragments meet, a constant is per site, and is to be multiplied by both coverages. The adsorbate's atoms vibrate harmonically on a rigid slab, with imaginary modes and those under 50 cm⁻¹ raised to that, which understates the entropy of what is loosely bound.", "°C": [200, 300, 400], "forward": {"rev-vdW-DF2_zero_point_change_to_the_top_eV": -0.02, "rev-vdW-DF2_prefactor_over_the_top_at_300_°C_per_s": "3.3e+12", "log10_rate_constant_per_s": {"rev-vdW-DF2": [10.6, 11.0, 11.2], "r²SCAN+rVV10": [10.4, 10.8, 11.1], "optB88-vdW": [10.3, 10.7, 11.0], "RPBE": [10.1, 10.6, 10.9], "range": [0.5, 0.4, 0.3], "range_without_RPBE": [0.3, 0.3, 0.2]}}, "backward": {"rev-vdW-DF2_zero_point_change_to_the_top_eV": -0.01, "rev-vdW-DF2_prefactor_over_the_top_at_300_°C_per_s": "3.7e+12", "log10_rate_constant_per_s": {"rev-vdW-DF2": [8.0, 8.8, 9.4], "r²SCAN+rVV10": [6.8, 7.8, 8.6], "optB88-vdW": [7.8, 8.6, 9.2], "RPBE": [6.7, 7.8, 8.5], "range": [1.3, 1.0, 0.9], "range_without_RPBE": [1.2, 1.0, 0.8]}}}, "in_rev-vdW-DF2": {"apart": {"SiClCH3*": "Si to 1 Ni and 2 Si", "SiCH3*": "Si to 1 Ni and 3 Si", "Cl*": "Cl to 1 Si"}, "along_the_path": {"before": {"eV_against_the_top_on_the_structures_mesh": -0.2, "parting_Si5–Cl6_Å": 2.13, "bonded": "Si to 1 Ni and 2 Si"}, "top": {"eV_against_the_top_on_the_structures_mesh": 0.0, "parting_Si5–Cl6_Å": 2.51, "bonded": "Si to 1 Ni and 2 Si; Cl to 1 Si"}, "after": {"eV_against_the_top_on_the_structures_mesh": -0.47, "parting_Si5–Cl6_Å": 4.45, "bonded": "Si to 1 Ni and 3 Si; Cl to 1 Si"}}, "at_the_top": {"bonds_to_the_slab_Å": {"Si5–Si(s)": [2.37, 2.37], "Si5–Ni(s)": [2.57], "Cl6–Si(s)": [2.4]}, "own_bonds_Å": {"C1–H2": 1.1, "C1–H3": 1.1, "C1–H4": 1.1, "C1–Si5": 1.88, "Si5–Cl6": 2.51}, "bader_charge_e": -0.23, "bader_charges_e": {"C1": -0.72, "H2": 0.04, "H3": 0.04, "H4": 0.04, "Si5": 1.0, "Cl6": -0.63}, "work_function_eV": {"clean": 4.74, "with_it": 4.49}, "d_band_centre_of_the_bonded_atoms_when_clean_eV": -2.67, "largest_move_of_a_slab_atom_Å": 0.13, "wavenumbers_cm-1": "134i 56 77 90 107 141 200 248 289 682 747 758 1219 1393 1396 2953 3035 3038", "structure_Å": "C1 0.00 0.00 3.13; H2 -0.58 0.42 3.96; H3 0.04 -1.09 3.25; H4 1.02 0.40 3.18; Si5 -0.82 0.46 1.50; Cl6 -2.89 1.65 2.26; Ni(s) 0.11 -0.08 -0.84; Si(s) -1.88 -1.11 0.07; Si(s) 0.01 2.16 0.07; Si(s) -3.71 2.13 0.05"}}, "run_times": ["a search for a fragment's poses with the learned potential PET-MAD (114 atoms): 732 s on 16 vCPUs (Intel Xeon).", "a search for a step's saddles with the learned potential PET-MAD (114 atoms): 894 s on 16 vCPUs (Intel Xeon).", "rev-vdW-DF2 search for a saddle and its ends in our DFT code, with the learned potential PET-MAD choosing the steps, 2 runs (114 atoms): 359 to 651 s each on 16 vCPUs (AMD EPYC, Intel Xeon).", "rev-vdW-DF2 relaxation of a slab in our DFT code (108 atoms): 33 s on 16 vCPUs (AMD EPYC).", "rev-vdW-DF2 single point on a slab in our DFT code, with a search for lower electronic states, 3 runs (108 to 114 atoms): 26 to 306 s each on 16 vCPUs (AMD EPYC).", "r²SCAN+rVV10 single point on a slab in our DFT code, with a search for lower electronic states, 2 runs (108 to 114 atoms): 128 to 326 s each on 16 vCPUs (AMD EPYC).", "optB88-vdW single point on a slab in our DFT code, with a search for lower electronic states, 2 runs (108 to 114 atoms): 47 to 62 s each on 16 vCPUs (AMD EPYC).", "RPBE single point on a slab in our DFT code, with a search for lower electronic states, 2 runs (108 to 114 atoms): 45 to 146 s each on 16 vCPUs (AMD EPYC, Intel Xeon).", "searches for saddles and their ends with a learned potential, and not DFT (114 atoms): 16 s on one shared H100.", "rev-vdW-DF2 force constants of an adsorbate by finite differences in our DFT code (114 atoms): 1,317 s on 16 vCPUs (Intel Xeon)."]}